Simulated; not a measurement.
{"material": "amorphous SiO₂/largely crystalline HfO₂ with an oxide layer of 50% Tl and 50% Y", "family": "dipole layers between amorphous silica and largely crystalline hafnia", "design": {"dopant": "Y", "codopant": "Tl", "share": 50}, "added_cations_1e14_per_cm2": {"Tl": 3.63, "Y": 3.63}, "method": "Learned potentials made this structure. NEP89 quenched the two films, and PET-MAD relaxed them, and then, with every mass set to 25 u, melted the middle of the stack at 5000 K, held it at 3200 K for 4.5 ps, cooled it to 1400 K in 9 ps and then to 100 K, and relaxed it. r²SCAN at 500 eV (PAW, Γ point, dipole correction) then relaxed it for up to 12 steps, towards 0.12 eV/Å. Atoms tagged 0 stayed where the potentials put them, and those tagged 2 moved as one body. The undoped stacks' and crystalline oxides' values were calculated beforehand in the DFT code, with the same PAW files. A threshold shift is the vacuum step of a blank, which is the same stack with a layer of HfO₂, less this stack's.", "check_against_measurements": "This method missed its check: for six elements, differences between mean shifts were 0.32 V off, where 0.25 was allowed and predicting no change gives 0.44. That supports a large change's direction, and not its size. The other quantities are unchecked. No measured shift was compared for Tl. Measured with Y alone, in other stacks: −0.14 V for 0.1 nm of its oxide, and −0.22 V for 0.7 nm (Zheng et al., IEEE Transactions on Electron Devices, 2022).", "limits": "There is no silicon channel, gate metal or fixed charge, and the layer was put at the interface by hand. The potentials have no explicit long-range electrostatics. PET-MAD's energies favour large dipoles more than r²SCAN's do, so it probably exaggerates differences between layers. The slab's free faces can set its gap. The melt's height is fixed by an assumed volume for each oxide, which the added thickness mostly repeats.", "note": "This is one small glass. Its step scatters from glass to glass by 0.6 to 1.2 V, depending on the layer, so only the mean of many is a prediction. A state's shares are as the DFT code divides it among the atoms, and another division would give other shares.", "zero_of_the_shifts": "The blank only adds HfO₂ to HfO₂, which should shift nothing, yet its vacuum step lies 0.26 ± 0.05 V from that of the stack with no layer, for an unknown cause. So the zero of these shifts is unsure by about that much, and those from the blank were mostly more negative than the measured ones.", "threshold_shift_of_all_cells_V": {"mean": -0.823, "standard_error": 0.08, "cells": 124, "mean_from_the_stack_with_no_layer": -0.56}, "r2SCAN": {"vacuum_step_hafnia_less_silica_eV": -1.018, "slab_gap_eV": 3.704, "highest_filled_state_shares": {"O": 0.7, "Si": 0.02, "Hf": 0.0, "Y": 0.02, "Tl": 0.26}, "lowest_empty_state_shares": {"O": 0.3, "Si": 0.01, "Hf": 0.03, "Y": 0.04, "Tl": 0.61}, "threshold_shift_V": 0.102, "largest_force_left_eV_per_angstrom": 0.089, "dopants": {"Tl": {"effective_coordination_number": 2.71, "oxygen_bond_angstrom": 2.603, "share_of_its_oxygens_on_Si": 0.33, "share_of_its_oxygens_on_Hf": 0.67}, "Y": {"effective_coordination_number": 4.81, "oxygen_bond_angstrom": 2.238, "share_of_its_oxygens_on_Si": 0.37, "share_of_its_oxygens_on_Hf": 0.68}}, "Si_O_Si_bridges": 42, "oxygens_on_one_Si": 12, "O_O_bonds": 0}, "structure_from_the_learned_potentials": {"cell_angstrom": [10.5, 10.5, 30.0], "elements": "O O O O O O O O O O Si O O Si O Si O Si Si Si O O Si O Si Si O O O O O O O O O Si Si Si Si O O O O Si Si Si Si O O O O O O Si O Si Si Si O Si Si O O O Si O O O O O O O O O Hf O O Hf O O O O Hf Hf O Hf Hf O O O O O O O Hf Hf Hf O O O Hf O O O O Hf O O O O O Hf Hf O O O O Hf O O O Hf Hf O O Hf Hf O O O Hf O Hf O O Hf Hf O Hf O Hf O O O O O Y Y O O Tl Tl O Y O O Tl O Tl Y", "tags": "1111110101100110011011001100011111101000000011001010110101000101010000002122121222221111211211111221122111122212122222112121221122222111112122111111111111111111", "positions_angstrom": [[2.67, 2.719, 14.475], [2.718, 4.786, 12.822], [9.279, 9.679, 11.097], [0.973, 0.57, 10.597], [2.016, 5.078, 16.056], [10.045, 2.772, 11.206], [4.453, 9.65, 7.132], [8.337, 2.007, 13.192], [8.537, 1.467, 6.683], [10.034, 5.778, 11.354], [4.319, 4.997, 12.344], [7.376, 3.233, 5.37], [0.946, 4.693, 7.372], [1.957, 3.362, 13.182], [5.268, 8.13, 11.133], [6.876, 3.673, 9.294], [5.668, 2.308, 6.895], [5.691, 9.416, 12.024], [1.001, 2.218, 10.669], [7.638, 4.477, 6.411], [7.594, 4.708, 10.33], [6.964, 2.129, 9.814], [7.037, 1.801, 6.155], [3.736, 7.984, 9.191], [9.414, 3.1, 12.717], [10.255, 10.228, 9.929], [4.227, 7.091, 6.784], [0.634, 2.072, 6.964], [2.06, 8.692, 7.265], [9.16, 7.568, 12.87], [4.965, 6.085, 13.381], [4.284, 5.779, 10.878], [7.211, 9.074, 12.466], [8.69, 4.562, 12.953], [10.306, 5.992, 14.351], [10.15, 5.696, 7.396], [9.571, 5.968, 12.933], [1.544, 3.213, 7.701], [5.978, 0.838, 9.542], [6.539, 0.26, 5.778], [0.088, 8.867, 9.098], [5.784, 6.479, 8.761], [7.687, 3.846, 7.909], [4.573, 2.698, 8.021], [5.664, 6.206, 14.882], [4.81, 7.045, 10.001], [0.469, 8.68, 7.516], [9.09, 5.178, 6.27], [8.084, 7.313, 10.536], [5.279, 3.87, 8.936], [4.976, 10.156, 13.228], [10.352, 9.984, 6.74], [2.11, 2.5, 11.814], [8.447, 8.411, 11.692], [9.738, 0.863, 8.87], [1.638, 6.657, 16.249], [5.798, 6.813, 7.153], [8.782, 5.849, 10.283], [4.536, 1.378, 8.977], [9.944, 0.983, 7.27], [3.575, 8.362, 7.602], [7.275, 6.029, 14.808], [6.461, 5.6, 6.324], [0.351, 3.261, 13.576], [6.073, 9.755, 6.995], [5.853, 0.216, 10.999], [9.519, 5.755, 8.889], [6.605, 8.215, 6.843], [3.15, 3.108, 7.36], [6.627, 10.364, 8.411], [1.504, 2.949, 9.289], [10.481, 7.232, 6.998], [4.789, 1.268, 22.812], [0.084, 6.732, 16.939], [1.286, 7.989, 24.202], [1.284, 9.243, 22.619], [1.399, 10.246, 18.852], [6.535, 5.404, 23.102], [3.219, 2.405, 17.329], [1.289, 6.517, 22.814], [6.535, 4.03, 24.572], [8.283, 9.245, 22.619], [10.036, 5.406, 23.102], [4.788, 2.737, 24.204], [7.948, 6.83, 17.47], [1.335, 3.782, 20.482], [10.098, 0.823, 18.939], [9.485, 2.299, 20.155], [8.286, 6.52, 22.812], [10.108, 4.981, 20.898], [3.26, 8.032, 20.609], [1.289, 3.992, 22.622], [8.673, 7.409, 19.907], [6.474, 10.417, 20.97], [6.696, 6.466, 19.202], [1.48, 9.079, 20.54], [4.088, 3.277, 15.754], [3.038, 1.59, 24.63], [3.036, 4.031, 24.58], [5.329, 7.665, 15.494], [8.176, 3.698, 20.556], [10.031, 1.591, 24.629], [3.038, 6.841, 24.63], [6.585, 5.227, 21.023], [5.027, 5.006, 15.784], [8.934, 5.867, 15.902], [1.178, 4.876, 18.798], [6.536, 9.281, 24.577], [8.287, 1.273, 22.803], [4.786, 6.52, 22.81], [2.932, 5.041, 20.992], [10.034, 0.155, 23.103], [4.951, 3.851, 20.53], [6.535, 6.838, 24.629], [10.036, 6.841, 24.628], [4.792, 9.244, 22.617], [4.783, 3.992, 22.621], [3.036, 0.155, 23.102], [3.33, 2.661, 20.305], [8.447, 10.16, 18.759], [1.285, 1.268, 22.819], [2.96, 1.176, 19.02], [4.788, 7.989, 24.202], [10.084, 10.109, 20.888], [3.036, 9.282, 24.571], [8.286, 2.739, 24.198], [4.858, 9.23, 20.271], [5.026, 5.133, 19.005], [8.286, 3.997, 22.616], [6.541, 1.588, 24.626], [8.285, 7.989, 24.203], [10.035, 4.032, 24.573], [6.538, 0.152, 23.101], [4.324, 10.264, 18.487], [1.185, 2.295, 19.052], [9.954, 6.212, 18.991], [8.108, 9.24, 20.517], [3.076, 0.037, 20.898], [1.286, 2.741, 24.206], [10.169, 1.416, 17.02], [3.037, 5.403, 23.106], [10.031, 9.282, 24.574], [0.868, 7.401, 19.751], [2.556, 7.277, 17.468], [9.398, 4.134, 16.558], [6.425, 7.954, 20.571], [3.152, 6.37, 19.255], [0.927, 3.391, 17.022], [2.053, 7.814, 15.184], [8.237, 4.901, 19.004], [10.299, 0.264, 14.899], [7.534, 2.501, 17.119], [5.072, 3.58, 12.398], [4.01, 8.651, 16.779], [5.084, 7.756, 18.523], [5.517, 2.139, 15.144], [2.302, 7.802, 12.885], [6.484, 2.714, 20.149], [7.583, 9.06, 16.554], [6.06, 1.782, 13.113]]}, "structure_after_r2SCAN": {"cell_angstrom": [10.5, 10.5, 30.0], "elements": "O O O O O O O O O O Si O O Si O Si O Si Si Si O O Si O Si Si O O O O O O O O O Si Si Si Si O O O O Si Si Si Si O O O O O O Si O Si Si Si O Si Si O O O Si O O O O O O O O O Hf O O Hf O O O O Hf Hf O Hf Hf O O O O O O O Hf Hf Hf O O O Hf O O O O Hf O O O O O Hf Hf O O O O Hf O O O Hf Hf O O Hf Hf O O O Hf O Hf O O Hf Hf O Hf O Hf O O O O O Y Y O O Tl Tl O Y O O Tl O Tl Y", "tags": "1111110101100110011011001100011111101000000011001010110101000101010000002122121222221111211211111221122111122212122222112121221122222111112122111111111111111111", "positions_angstrom": [[2.987, 2.524, 14.346], [2.977, 4.688, 12.843], [9.36, 9.656, 11.134], [1.049, 0.531, 10.545], [2.464, 4.734, 15.915], [10.174, 2.704, 11.239], [4.453, 9.65, 7.132], [8.618, 1.849, 13.282], [8.537, 1.467, 6.683], [9.984, 5.757, 11.364], [4.557, 4.919, 12.299], [7.376, 3.233, 5.37], [0.946, 4.693, 7.372], [2.211, 3.248, 13.142], [5.269, 8.136, 11.149], [6.876, 3.673, 9.294], [5.668, 2.308, 6.895], [5.716, 9.418, 12.033], [1.108, 2.172, 10.659], [7.638, 4.477, 6.411], [7.585, 4.717, 10.327], [6.977, 2.124, 9.798], [7.037, 1.801, 6.155], [3.736, 7.984, 9.191], [9.636, 2.989, 12.778], [10.282, 10.227, 9.929], [4.227, 7.091, 6.784], [0.634, 2.072, 6.964], [2.06, 8.692, 7.265], [9.107, 7.501, 12.891], [5.325, 5.953, 13.303], [4.37, 5.764, 10.88], [7.254, 9.107, 12.43], [8.843, 4.398, 12.99], [10.467, 5.953, 14.262], [10.15, 5.696, 7.396], [9.539, 5.899, 12.955], [1.544, 3.213, 7.701], [5.978, 0.838, 9.542], [6.539, 0.26, 5.778], [0.088, 8.867, 9.098], [5.784, 6.479, 8.761], [7.687, 3.846, 7.909], [4.573, 2.698, 8.021], [6.045, 6.086, 14.789], [4.827, 7.057, 10.007], [0.469, 8.68, 7.516], [9.09, 5.178, 6.27], [8.102, 7.336, 10.51], [5.279, 3.87, 8.936], [5.071, 10.174, 13.262], [10.352, 9.984, 6.74], [2.281, 2.446, 11.733], [8.481, 8.396, 11.696], [9.738, 0.863, 8.87], [2.105, 6.313, 16.189], [5.798, 6.813, 7.153], [8.769, 5.856, 10.274], [4.536, 1.378, 8.977], [9.944, 0.983, 7.27], [3.575, 8.362, 7.602], [7.654, 5.84, 14.735], [6.461, 5.6, 6.324], [0.608, 3.17, 13.571], [6.073, 9.755, 6.995], [5.864, 0.198, 10.984], [9.519, 5.755, 8.889], [6.605, 8.215, 6.843], [3.15, 3.108, 7.36], [6.627, 10.364, 8.411], [1.504, 2.949, 9.289], [10.481, 7.232, 6.998], [5.49, 1.011, 22.683], [0.573, 6.279, 16.94], [1.988, 7.732, 24.072], [1.985, 8.986, 22.489], [2.076, 9.957, 18.657], [7.237, 5.148, 22.972], [3.58, 2.241, 17.208], [1.99, 6.261, 22.684], [7.236, 3.773, 24.442], [8.984, 8.988, 22.489], [10.738, 5.149, 22.972], [5.49, 2.48, 24.074], [8.246, 6.707, 17.264], [2.137, 3.532, 20.383], [10.683, 0.486, 18.71], [9.758, 1.997, 19.583], [8.987, 6.264, 22.682], [10.79, 4.644, 20.774], [3.933, 7.866, 20.511], [1.991, 3.735, 22.492], [9.332, 7.156, 19.756], [7.164, 10.187, 20.829], [7.32, 6.273, 19.033], [2.157, 8.9, 20.413], [4.315, 3.27, 15.658], [3.74, 1.333, 24.5], [3.737, 3.774, 24.45], [5.787, 7.592, 15.346], [8.804, 3.477, 20.367], [10.733, 1.334, 24.499], [3.74, 6.584, 24.5], [7.269, 4.997, 20.885], [5.337, 4.976, 15.737], [9.29, 5.584, 15.914], [1.904, 4.6, 18.719], [7.237, 9.024, 24.448], [8.988, 1.016, 22.674], [5.488, 6.263, 22.681], [3.678, 4.834, 20.883], [10.735, -0.102, 22.973], [5.623, 3.67, 20.396], [7.236, 6.582, 24.499], [10.738, 6.584, 24.498], [5.494, 8.987, 22.487], [5.485, 3.736, 22.491], [3.737, -0.102, 22.972], [4.01, 2.472, 20.092], [9.108, 9.757, 18.554], [1.987, 1.011, 22.689], [3.543, 0.965, 18.849], [5.489, 7.732, 24.072], [10.754, 9.916, 20.743], [3.738, 9.025, 24.441], [8.988, 2.482, 24.068], [5.514, 9.051, 20.102], [5.687, 4.942, 18.864], [8.988, 3.74, 22.486], [7.242, 1.331, 24.497], [8.987, 7.733, 24.073], [10.736, 3.776, 24.444], [7.24, -0.104, 22.972], [4.942, 10.106, 18.313], [1.711, 1.976, 19.147], [10.7, 5.928, 19.054], [8.774, 8.988, 20.371], [3.728, -0.143, 20.754], [1.988, 2.484, 24.076], [10.84, 1.121, 16.841], [3.739, 5.146, 22.977], [10.733, 9.025, 24.444], [1.584, 7.154, 19.735], [3.098, 6.922, 17.339], [9.754, 3.775, 16.336], [7.072, 7.754, 20.387], [3.828, 6.198, 19.164], [1.275, 3.134, 16.996], [2.391, 7.457, 15.095], [8.918, 4.736, 18.825], [10.636, 0.272, 14.546], [7.907, 2.135, 17.025], [5.293, 3.496, 12.264], [4.451, 8.451, 16.692], [5.599, 7.588, 18.418], [5.815, 2.191, 15.08], [2.13, 7.475, 12.82], [7.096, 2.512, 19.986], [8.026, 8.864, 16.211], [6.284, 1.728, 13.094]]}, "run_times": ["melt and quench of 2 cells with the learned potential PET-MAD, 64 runs (160 atoms): 2,143 to 5,660 s each on 4 vCPUs (AMD EPYC, Intel Xeon).", "r²SCAN relaxation, 124 runs (160 atoms): 97 to 1,588 s each on 16 vCPUs (AMD EPYC, Intel Xeon).", "HSE06 single point, 4 runs (160 atoms): 531 to 1,010 s each on 16 vCPUs (AMD EPYC, Intel Xeon)."]}